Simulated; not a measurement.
{"formula": "C20H22F6S2Sb", "space_group": "P-1", "property": "relaxed structure and formation energy", "method": {"name": "r²SCAN+rVV10", "program": "dft", "known_error": "On molecular and organic crystals with hydrogen in our tests, none with a Hubbard U, it put 14 formation energies 0.1 eV per atom below their measured enthalpies, and made volumes 5% too small, on average. Its competing phases and elements may have used any of our builds. Put on one zero, their energies agreed within 0.13 meV per atom in nine of ten, but about one magnetic run in fifty ended in another state."}, "notes": ["The values with spin–orbit coupling rest on a further run, with no atom moved and the spins started along c. All the others leave it out.", "The formation energy leaves out zero-point energy, which matters with so much hydrogen.", "The cohesive energy is relative to free atoms, and not to free molecules.", "An organic compound can lie far above the hull and still keep, since its bonds change only over high barriers.", "The groups are judged by their atoms' distances, and leave out bonds to metals.", "A label such as C1 counts that element's sites, in the structure's order.", "Our list of phases has no other structure of this formula, so none was compared.", "Its gap is called direct or indirect in the zone of the magnetic cell, which is twice as large as the crystal's primitive cell and folds its bands.", "r²SCAN+rVV10 can choose the wrong magnetic order, or give one to a crystal that really has none."], "caution": "Some of these results are doubtful; see the notes after them.", "structure": {"cell": {"a": 7.299, "b": 8.356, "c": 9.589, "alpha": 100.79, "beta": 112.06, "gamma": 106.64}, "sites": [["C", "2i", 0.0779, 0.4684, 0.5368], ["C", "2i", 0.1125, 0.3224, 0.4685], ["C", "2i", 0.2876, 0.3033, 0.5758], ["C", "2i", 0.2603, 0.5703, 0.2268], ["C", "2i", 0.3922, 0.1753, 0.5655], ["C", "2i", 0.3903, 0.4342, 0.7268], ["C", "2i", 0.3936, 0.0905, 0.6955], ["C", "2i", 0.373, 0.715, 0.3926], ["C", "2i", 0.4185, 0.5774, 0.1539], ["C", "2i", 0.5065, 0.2358, 0.8611], ["Sb", "1a", 0, 0, 0], ["H", "2i", 0.0136, 0.2391, 0.3448], ["H", "2i", 0.125, 0.5912, 0.1445], ["H", "2i", 0.199, 0.4386, 0.2345], ["H", "2i", 0.2289, 0.0119, 0.6679], ["H", "2i", 0.3095, 0.0764, 0.4467], ["H", "2i", 0.288, 0.8033, 0.3939], ["H", "2i", 0.3405, 0.4726, 0.0389], ["H", "2i", 0.3518, 0.7793, 0.059], ["H", "2i", 0.3739, 0.6564, 0.4853], ["H", "2i", 0.3982, 0.2253, 0.9155], ["H", "2i", 0.4764, 0.0002, 0.6951], ["S", "2i", 0.2687, 0.5787, 0.7369], ["F", "2i", 0.0104, 0.1738, 0.8978], ["F", "2i", 0.1548, 0.9135, 0.9059], ["F", "2i", 0.2608, 0.1586, 0.1801]], "relaxed_in": "r²SCAN+rVV10", "before_relaxation": {"source": "a measured one from the Crystallography Open Database", "space_group": "P-1", "cell": {"a": 7.68, "b": 8.211, "c": 9.594, "alpha": 96.72, "beta": 113.15, "gamma": 107.3}, "sites": [["C", "2i", 0.0761, 0.4675, 0.5362], ["C", "2i", 0.11, 0.3241, 0.4723], ["C", "2i", 0.279, 0.3019, 0.5765], ["C", "2i", 0.2881, 0.5746, 0.235], ["C", "2i", 0.3803, 0.1738, 0.5697], ["C", "2i", 0.3798, 0.43, 0.7223], ["C", "2i", 0.3886, 0.0834, 0.7029], ["C", "2i", 0.3972, 0.7167, 0.3949], ["C", "2i", 0.4347, 0.5861, 0.1599], ["C", "2i", 0.4987, 0.2259, 0.8631], ["Sb", "1a", 0, 0, 0], ["H", "2i", 0.0249, 0.2503, 0.3681], ["H", "2i", 0.1658, 0.5933, 0.1634], ["H", "2i", 0.2426, 0.4554, 0.2513], ["H", "2i", 0.2481, 0.0121, 0.6832], ["H", "2i", 0.3059, 0.085, 0.4648], ["H", "2i", 0.3217, 0.7963, 0.3917], ["H", "2i", 0.3696, 0.4926, 0.0586], ["H", "2i", 0.3796, 0.7937, 0.0654], ["H", "2i", 0.3981, 0.6584, 0.4797], ["H", "2i", 0.4056, 0.215, 0.9123], ["H", "2i", 0.463, 0.0029, 0.7058], ["S", "2i", 0.2626, 0.5738, 0.7308], ["F", "2i", 0.0135, 0.1667, 0.883], ["F", "2i", 0.108, 0.8821, 0.8963], ["F", "2i", 0.2637, 0.1399, 0.156]]}}, "values": {"formation_energy_eV_per_atom": -0.405, "energy_above_hull_meV_per_atom": 110, "cohesive_energy_eV_per_atom": 4.72, "band_gap_eV": 0.75, "gap_is_direct": false, "least_direct_gap_eV": 0.77, "density_g_per_cm3": 1.91, "volume_Å3_per_atom": 9.6, "magnetic_order": "antiferromagnetic", "kind_of_order_is_decided_in_this_method": false, "net_moment_μB_per_formula_unit": 0.0, "formation_energy_with_spin_orbit_eV_per_atom": -0.404, "band_gap_with_spin_orbit_eV": 0.75, "covalent_groups_of_non_metals_per_formula_unit": {"C20H22S2": 1}, "dimensions_of_bonding": 0, "is_polar": false, "nearest_neighbours_Å": {"C–H": 1.08, "C–C": 1.38, "C–S": 1.7, "Sb–F": 1.89}, "neighbours": {"C1 and C6": "2 C at 1.40 to 1.48 Å (115 to 128° apart) and 1 S at 1.70 to 1.75 Å", "C2": "1 H at 1.08 Å and 2 C at 1.38 and 1.41 Å (C–C–C 112°)", "C3": "3 C (1 at 1.38, 1 at 1.41 and 1 at 1.49 Å)", "C4, C7, C8 and C10": "2 H at 1.09 Å (107 to 108° apart) and 2 C at 1.54 to 1.55 Å (C–C–C 110 to 111°)", "C5 and C9": "1 H at 1.09 Å and 3 C at 1.48 to 1.55 Å", "Sb": "6 F (2 at 1.89 and 4 at 1.90 Å) [SbF₆ octahedron]", "H1, H2, H3, H4, H5, H6, H7, H8, H9, H10 and H11": "1 C at 1.08 to 1.09 Å", "S": "2 C at 1.70 and 1.75 Å (91° apart)", "F1, F2 and F3": "1 Sb at 1.89 to 1.90 Å"}, "lowest_mixture_of_other_formulas": [{"formula": "CH4", "space_group": "I-43m", "share_of_atoms": 0.466, "formation_energy_eV_per_atom": -0.258, "structure_is_from": "the Materials Project"}, {"formula": "C", "share_of_atoms": 0.299}, {"formula": "HF", "space_group": "Cmc2_1", "share_of_atoms": 0.118, "formation_energy_eV_per_atom": -1.678, "structure_is_from": "our own calculations"}, {"formula": "SbF3", "space_group": "Ama2", "share_of_atoms": 0.078, "formation_energy_eV_per_atom": -2.51, "structure_is_from": "the Materials Project"}, {"formula": "S", "share_of_atoms": 0.039}], "energy_above_that_mixture_meV_per_atom": 110}, "measured": ["Measured at 100 K: a = 7.680 Å, b = 8.211 Å, c = 9.594 Å, α = 96.72°, β = 113.15° and γ = 107.30° (Journal of the American Chemical Society, 2004; COD 4112312). The relaxed volume is 4.3% smaller. In the measured cell, the relaxed fractional coordinates put the farthest atom 0.34 Å from its measured place."], "notes_on_the_results": {"notes": ["DFT reaches this structure both by itself and after a learned potential has taken the relaxation's first steps. No distortion of lower symmetry was looked for, except any that an order of spins or orbitals brings, so the crystal may be unstable against one.", "The hull is built from a list of measured and predicted phases of these elements, in the same method. Most of those were relaxed by a learned potential and then loosely by DFT, which in a few left the potential's cell as it was. Unlike the crystal, the competing phases and elements weren't searched for opposed orders of spins that no one atom holds, which could lower some of them.", "The strongest bonds, judged by their lengths, form separate C₂₀H₂₂S₂ and SbF₆ groups, and the shortest contact between those is H–F at 2.16 Å. Between atoms other than H it is S–F at 3.20 Å.", "The formation energy is relative to graphite, rhombohedral Sb, H₂ molecules, orthorhombic S₈ and F₂ molecules.", "The magnetic order is undecided, since the lowest states are too close to rank with confidence. Each spin is spread over several atoms or lies between them. The spin density's absolute value adds up to 1.26 μB per formula unit, and the moments within atomic spheres, without their signs, to 0.38. The state that counts as parallel spins has a net moment of 1.00 μB per formula unit.", "Where a spin is spread over several atoms, as here, the gap in r²SCAN+rVV10 was typically about half of HSE06's in our tests.", "Another opposed order of its spins, which wasn't relaxed, may lie as low, and would have somewhat different moments and bands."]}, "run_times": {"relaxation_and_ground_state": ["The learned potential PET-MAD, first guess at the structure, which DFT may not use (51 atoms): 40 s on 4 vCPUs (AMD EPYC).", "r²SCAN+rVV10 single point, 4 runs (51 atoms): from 8 s (36 k-points, light settings) to 16 s (36 k-points, spin-polarised, light settings) on 16 vCPUs, summing to 51 s.", "r²SCAN+rVV10 relaxation, 8 runs (51 atoms): from 20 s (36 k-points, spin-polarised, 2 steps) to 2.0 min (48 k-points, spin-polarised, 14 steps) on 16 vCPUs (AMD EPYC), summing to 7.4 min.", "r²SCAN+rVV10 single point, 20 runs (spin-polarised, light settings): from 37 s (51 atoms, 12 k-points) to 2.8 min (102 atoms, 9 k-points) on 4 vCPUs (Intel Xeon), summing to 27 min.", "r²SCAN+rVV10 single point, 6 runs (102 atoms, spin-polarised): from 45 s (40 k-points) to 3.5 min (48 k-points) on 16 vCPUs (Intel Xeon), summing to 10 min.", "r²SCAN+rVV10 relaxation (102 atoms, 48 k-points, spin-polarised, 2 steps): 76 s on 16 vCPUs (Intel Xeon).", "r²SCAN+rVV10 single point with band energies, 3 runs (102 atoms, spin-polarised): from 81 s (18 k-points, bands at 12 k-points) to 4.6 min (48 k-points, bands at 108 k-points) on 16 vCPUs (Intel Xeon), summing to 8.1 min.", "r²SCAN+rVV10+SOC single point with band energies (102 atoms, 18 k-points, bands at 12 k-points): 80 min on 16 vCPUs (Intel Xeon).", "Together these used 31 vCPU-hours."]}}